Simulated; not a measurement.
{"formula": "C4H4CuN4O6", "space_group": "Pmna", "property": "magnetic ordering temperature, exchange couplings and magnons", "method": {"name": "r²SCAN+rVV10 fit to collinear orders' energies, with a classical Monte Carlo", "program": "The DFT code and UppASD 6.0.2", "known_error": "Our tests had too few crystals with such spins to give its error."}, "notes": ["The couplings are from the energies of collinear orders, with the relaxed crystal held. 13 runs were made, in cells of up to 76 atoms. The k-meshes have 12 to 24 points.", "This fit gave KCuF₃ five times its measured temperature, so with spins on Cu its temperatures may be far too high.", "The Curie–Weiss temperature is much rougher than an ordering temperature, and can have the wrong sign where couplings compete.", "A coupling's neighbours are the number of such pairs that an atom of its first site has, on average.", "With the same couplings, quantum spins S would have mean-field and Curie–Weiss temperatures (S + 1)/S times as large as these classical ones.", "The remaining notes are on the crystal's structure and ground state.", "Without a U, the gap in r²SCAN+rVV10 of a compound with moments on an open d shell can be several times too narrow.", "r²SCAN+rVV10 can choose the wrong magnetic order, or give one to a crystal that really has none."], "caution": "Some of these results are doubtful; see the notes after them.", "structure": {"cell": {"a": 6.624, "b": 5.085, "c": 11.557}, "sites": [["Cu", "2a", 0, 0, 0], ["C", "8i", 0.1045, 0.1731, 0.4357], ["O", "4h", 0, 0.0137, 0.8272], ["O", "4h", 0, 0.3309, 0.7015], ["O", "4h", 0, 0.4194, 0.886], ["N", "4e", 0.2941, 0, 0], ["N", "4h", 0, 0.2625, 0.8032], ["H", "8i", 0.19, 0.3102, 0.3836]], "relaxed_in": "r²SCAN+rVV10", "starting_structure": "a measured one from the Crystallography Open Database"}, "values": {"neel_temperature_K": null, "mean_field_temperature_K": 9.7, "curie_weiss_temperature_K": -9.6, "model_keeps_the_order": true, "magnon_bandwidth_meV": 5.2, "fastest_magnon_speed_km_per_s": 4.7, "mean_spins_with_what_they_induce_μB": {"Cu": 1.0}, "chief_couplings": [{"pair": "Cu–Cu", "distance_Å": 5.09, "neighbours": 2, "spins": "parallel", "J_meV": 0.01}, {"pair": "Cu–Cu", "distance_Å": 6.62, "neighbours": 2, "spins": "opposed", "J_meV": -1.25}, {"pair": "Cu–Cu", "distance_Å": 6.66, "neighbours": 4, "spins": "half opposed", "J_meV": 0.01}, {"pair": "Cu–Cu", "distance_Å": 8.35, "neighbours": 4, "spins": "opposed", "J_meV": 0.0}, {"pair": "Cu–Cu", "distance_Å": 8.38, "neighbours": 8, "spins": "half opposed", "J_meV": -0.01}]}, "ground_state": {"method": "r²SCAN+rVV10", "program": "dft", "energy_above_hull_meV_per_atom": 595, "magnetic_order": "antiferromagnetic"}, "notes_on_the_results": {"notes": ["They are fitted to E = −Σ J e·e over pairs of unit vectors, so a positive J favours parallel spins. There are 5 couplings, out to 8.4 Å, which take in those of longer bonds. The fit misses the energies by 0.00 meV per spin, where those energies span 2.6 meV per spin.", "All of one atom's couplings add up to: Cu +2.51 meV. In such a sum each counts as positive where it favours this order. In the model, parallel spins lie 2.5 meV per spin above this order, with the structure held.", "In the model this order is stable against every small turn, so no spiral, canting or other order lies lower.", "In a classical Monte Carlo (UppASD) it orders at 0.88 K, against 9.7 K in mean field. Its couplings of over a twentieth of the strongest join the spins only into chains. The Monte Carlo's figure then rests on what little holds the order together, and on the shape of the sample that was simulated, so it isn't given as a value. Whether and where the real crystal orders would also depend on quantum fluctuations and on the anisotropy, which is left out.", "The magnons are from linear spin-wave theory without anisotropy. The long waves' speed in the slowest direction couldn't be settled."]}, "run_times": {"this_property": ["r²SCAN+rVV10 single point, 13 runs (spin-polarised): from 11 s (38 atoms, 24 k-points) to 31 s (76 atoms, 16 k-points) on 16 vCPUs (AMD EPYC), summing to 4.3 min.", "UppASD, classical Heisenberg Monte Carlo temperature scan with the model's ground state and spin waves (4 spins and 40 couplings per cell, supercells of some thousands of spins): 30 s on 16 vCPUs (Intel Xeon).", "Together these used 78 vCPU-minutes."]}}